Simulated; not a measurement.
{"material": "amorphous SiO₂/largely crystalline HfO₂ with an oxide layer of 75% Sn and 25% Ce", "family": "dipole layers between amorphous silica and largely crystalline hafnia", "design": {"dopant": "Sn", "codopant": "Ce", "share": 25}, "added_cations_1e14_per_cm2": {"Ce": 1.81, "Sn": 5.44}, "method": "Learned potentials made this structure. NEP89 quenched the two films, and PET-MAD relaxed them, and then, with every mass set to 25 u, melted the middle of the stack at 5000 K, held it at 3200 K for 4.5 ps, cooled it to 1400 K in 9 ps and then to 100 K, and relaxed it. r²SCAN at 500 eV (PAW, Γ point, dipole correction) then relaxed it for up to 12 steps, towards 0.12 eV/Å. Atoms tagged 0 stayed where the potentials put them, and those tagged 2 moved as one body. The undoped stacks' and crystalline oxides' values were calculated beforehand in the DFT code, with the same PAW files. A threshold shift is the vacuum step of a blank, which is the same stack with a layer of HfO₂, less this stack's.", "check_against_measurements": "This method missed its check: for six elements, differences between mean shifts were 0.32 V off, where 0.25 was allowed and predicting no change gives 0.44. That supports a large change's direction, and not its size. The other quantities are unchecked. No measured shift was compared for Ce. No measured shift was compared for Sn.", "limits": "There is no silicon channel, gate metal or fixed charge, and the layer was put at the interface by hand. The potentials have no explicit long-range electrostatics. PET-MAD's energies favour large dipoles more than r²SCAN's do, so it probably exaggerates differences between layers. The slab's free faces can set its gap. The melt's height is fixed by an assumed volume for each oxide, which the added thickness mostly repeats.", "note": "This is one small glass. Its step scatters from glass to glass by 0.6 to 1.2 V, depending on the layer, so only the mean of many is a prediction. A state's shares are as the DFT code divides it among the atoms, and another division would give other shares.", "zero_of_the_shifts": "The blank only adds HfO₂ to HfO₂, which should shift nothing, yet its vacuum step lies 0.26 ± 0.05 V from that of the stack with no layer, for an unknown cause. So the zero of these shifts is unsure by about that much, and those from the blank were mostly more negative than the measured ones. This layer's mean shift is negative from the blank and positive from the stack with no layer, so the calculation doesn't show which way it moves a threshold.", "threshold_shift_of_all_cells_V": {"mean": -0.17, "standard_error": 0.061, "cells": 120, "mean_from_the_stack_with_no_layer": 0.108}, "r2SCAN": {"vacuum_step_hafnia_less_silica_eV": -1.916, "slab_gap_eV": 1.282, "highest_filled_state_shares": {"O": 0.96, "Si": 0.0, "Hf": 0.03, "Sn": 0.0, "Ce": 0.0}, "lowest_empty_state_shares": {"O": 0.05, "Si": 0.0, "Hf": 0.0, "Sn": 0.0, "Ce": 0.95}, "threshold_shift_V": 0.621, "largest_force_left_eV_per_angstrom": 0.06, "dopants": {"Ce": {"effective_coordination_number": 5.4, "oxygen_bond_angstrom": 2.281, "share_of_its_oxygens_on_Si": 0.18, "share_of_its_oxygens_on_Hf": 0.73}, "Sn": {"effective_coordination_number": 5.32, "oxygen_bond_angstrom": 2.052, "share_of_its_oxygens_on_Si": 0.37, "share_of_its_oxygens_on_Hf": 0.56}}, "Si_O_Si_bridges": 42, "oxygens_on_one_Si": 12, "O_O_bonds": 0}, "structure_from_the_learned_potentials": {"cell_angstrom": [10.5, 10.5, 29.0], "elements": "O O Si O O O O Si O O O Si O O O Si O Si Si O O O O O O O Si O Si Si O O O Si O O Si O Si O Si O O O O Si O O Si O Si O O O O Si O O Si O O Si Si O O Si Si O Si Si O O O O Hf O O O O O O O O O Hf Hf O Hf Hf O O Hf O Hf O O O Hf O Hf Hf O O O O O O Hf Hf O O O Hf Hf O O Hf O Hf O O Hf O O O Hf O O O O Hf Hf O Hf O O O Hf O O O O Hf Hf O O Sn Sn Sn O O O O O O O O O Sn O Sn Sn Ce O O O O Ce", "tags": "100010011000011001001011001001101010111110011001111100111000010011110011221211122212221211122112112121212221221112121211222212211112221121112121111111111111111111111111", "positions_angstrom": [[6.428, 9.213, 9.806], [10.329, 9.98, 5.38], [3.38, 1.358, 6.083], [6.757, 5.049, 8.277], [0.517, 9.316, 10.044], [6.169, 8.656, 5.58], [4.841, 9.188, 7.762], [3.617, 8.387, 11.631], [5.246, 4.867, 12.999], [3.032, 5.545, 5.155], [8.821, 7.913, 5.456], [7.364, 7.682, 6.123], [7.902, 3.769, 6.308], [8.091, 7.375, 10.188], [3.044, 2.105, 10.32], [0.332, 0.782, 6.199], [10.494, 8.426, 7.488], [4.09, 2.099, 9.128], [10.331, 9.633, 8.578], [9.469, 2.91, 8.304], [9.246, 4.523, 10.374], [4.723, 3.605, 8.904], [5.034, 5.622, 10.345], [5.149, 0.88, 9.435], [10.488, 4.592, 6.6], [1.016, 7.548, 5.189], [10.283, 3.539, 9.637], [3.54, 8.05, 5.818], [9.413, 3.357, 6.744], [4.315, 5.461, 11.8], [8.27, 3.313, 18.666], [0.295, 0.471, 7.802], [0.43, 2.574, 10.784], [10.304, 8.426, 5.858], [2.923, 4.629, 11.817], [1.853, 0.997, 5.763], [0.662, 8.459, 11.43], [10.104, 7.282, 11.679], [3.53, 0.144, 13.819], [8.513, 3.085, 12.474], [0.833, 9.112, 14.45], [9.912, 2.078, 5.876], [6.963, 6.157, 5.82], [6.794, 3.794, 10.638], [0.927, 4.558, 9.069], [3.625, 4.202, 5.921], [1.872, 6.428, 7.321], [6.359, 4.729, 20.203], [7.698, 8.526, 9.145], [3.932, 9.074, 10.211], [5.874, 4.521, 9.525], [7.521, 9.924, 14.932], [3.558, 1.579, 7.69], [3.666, 2.724, 5.232], [0.955, 7.747, 15.332], [5.038, 9.776, 9.266], [4.353, 7.065, 12.173], [4.324, 0.111, 5.616], [2.386, 6.914, 5.837], [5.187, 4.408, 6.289], [7.48, 7.823, 7.723], [8.486, 7.19, 11.737], [4.714, 9.126, 6.161], [2.556, 3.998, 7.145], [2.119, 7.831, 11.467], [7.62, 8.375, 14.324], [8.1, 4.273, 11.475], [0.599, 9.336, 12.837], [6.7, 4.818, 6.666], [1.29, 4.928, 7.556], [7.908, 8.386, 12.691], [8.765, 9.727, 8.953], [6.362, 5.816, 23.781], [1.112, 8.57, 22.02], [4.539, 5.494, 19.554], [1.104, 5.842, 21.829], [2.618, 4.708, 20.203], [0.99, 6.517, 17.757], [2.414, 1.856, 19.785], [4.616, 8.572, 22.008], [4.614, 0.597, 21.823], [6.362, 0.566, 23.776], [6.199, 9.115, 17.508], [2.86, 5.817, 23.774], [9.865, 9.69, 22.318], [8.11, 1.853, 23.413], [2.642, 4.632, 15.696], [8.111, 7.102, 23.41], [1.151, 0.173, 19.684], [3.948, 5.612, 17.621], [3.235, 1.545, 13.138], [4.612, 1.855, 23.407], [4.611, 3.32, 22.018], [4.46, 1.504, 19.789], [3.201, 7.22, 19.699], [9.862, 8.255, 23.845], [10.174, 10.061, 15.054], [8.199, 1.483, 19.631], [6.36, 8.257, 23.832], [4.566, 8.754, 19.004], [4.612, 7.107, 23.402], [3.61, 7.044, 14.883], [6.36, 3.007, 23.842], [9.078, 10.112, 19.431], [1.108, 3.318, 22.017], [9.859, 5.813, 23.781], [8.118, 8.567, 22.02], [9.705, 6.616, 16.417], [9.857, 4.437, 22.31], [9.858, 3.005, 23.838], [4.439, 3.362, 18.776], [4.398, 0.363, 18.119], [8.182, 5.285, 19.514], [2.858, 4.438, 22.31], [3.236, 8.638, 17.304], [2.865, 8.256, 23.831], [4.235, 3.596, 16.789], [9.865, 0.564, 23.789], [9.685, 10.459, 16.953], [8.78, 7.404, 14.888], [2.859, 3.006, 23.837], [2.865, 9.689, 22.306], [8.117, 0.591, 21.832], [4.613, 5.842, 21.825], [0.768, 8.702, 19.598], [1.11, 1.853, 23.409], [2.866, 0.565, 23.774], [7.698, 2.217, 14.812], [1.06, 3.595, 17.728], [5.788, 2.181, 16.618], [1.095, 3.393, 19.571], [6.362, 4.438, 22.312], [8.108, 3.314, 22.018], [1.109, 7.104, 23.409], [8.852, 7.154, 19.608], [10.059, 4.703, 20.184], [8.109, 5.841, 21.828], [1.248, 6.872, 19.775], [10.285, 1.807, 19.826], [3.094, 9.934, 20.168], [1.107, 0.595, 21.828], [10.02, 4.76, 15.665], [6.368, 9.69, 22.307], [7.718, 8.601, 18.928], [8.252, 5.665, 17.489], [6.255, 9.573, 20.127], [5.237, 6.034, 14.572], [2.954, 0.089, 16.683], [6.267, 0.253, 16.342], [7.969, 0.925, 17.509], [7.962, 5.73, 12.221], [5.82, 7.144, 19.173], [4.508, 0.111, 15.168], [2.807, 2.071, 16.248], [2.211, 10.038, 14.735], [0.866, 2.779, 13.666], [1.106, 0.159, 17.627], [6.218, 7.689, 14.628], [2.133, 2.797, 11.934], [6.353, 1.844, 20.089], [1.078, 3.359, 15.735], [2.602, 6.706, 16.496], [9.353, 1.683, 13.747], [10.002, 1.998, 15.971], [3.881, 9.504, 12.767], [5.792, 4.634, 15.867], [9.062, 8.594, 17.261], [7.93, 3.428, 16.509]]}, "structure_after_r2SCAN": {"cell_angstrom": [10.5, 10.5, 29.0], "elements": "O O Si O O O O Si O O O Si O O O Si O Si Si O O O O O O O Si O Si Si O O O Si O O Si O Si O Si O O O O Si O O Si O Si O O O O Si O O Si O O Si Si O O Si Si O Si Si O O O O Hf O O O O O O O O O Hf Hf O Hf Hf O O Hf O Hf O O O Hf O Hf Hf O O O O O O Hf Hf O O O Hf Hf O O Hf O Hf O O Hf O O O Hf O O O O Hf Hf O Hf O O O Hf O O O O Hf Hf O O Sn Sn Sn O O O O O O O O O Sn O Sn Sn Ce O O O O Ce", "tags": "100010011000011001001011001001101010111110011001111100111000010011110011221211122212221211122112112121212221221112121211222212211112221121112121111111111111111111111111", "positions_angstrom": [[6.4, 9.235, 9.788], [10.329, 9.98, 5.38], [3.38, 1.358, 6.083], [6.757, 5.049, 8.277], [0.551, 9.366, 10.011], [6.169, 8.656, 5.58], [4.841, 9.188, 7.762], [3.623, 8.654, 11.63], [5.13, 5.128, 12.896], [3.032, 5.545, 5.155], [8.821, 7.913, 5.456], [7.364, 7.682, 6.123], [7.902, 3.769, 6.308], [8.216, 7.45, 10.093], [2.872, 2.251, 10.19], [0.332, 0.782, 6.199], [10.494, 8.426, 7.488], [4.036, 2.134, 9.12], [10.331, 9.633, 8.578], [9.469, 2.91, 8.304], [9.144, 4.656, 10.3], [4.723, 3.605, 8.904], [4.946, 5.779, 10.183], [5.079, 0.916, 9.497], [10.488, 4.592, 6.6], [1.016, 7.548, 5.189], [10.189, 3.627, 9.62], [3.54, 8.05, 5.818], [9.413, 3.357, 6.744], [4.245, 5.684, 11.648], [8.143, 3.972, 18.347], [0.295, 0.471, 7.802], [0.278, 2.695, 10.819], [10.304, 8.426, 5.858], [2.827, 4.913, 11.635], [1.853, 0.997, 5.763], [0.626, 8.702, 11.483], [10.12, 7.488, 11.771], [3.604, 0.542, 13.583], [8.44, 3.465, 12.562], [0.821, 9.64, 14.285], [9.912, 2.078, 5.876], [6.963, 6.157, 5.82], [6.694, 3.993, 10.705], [0.889, 4.591, 9.071], [3.625, 4.202, 5.921], [1.872, 6.428, 7.321], [6.251, 5.468, 19.893], [7.689, 8.589, 9.104], [3.826, 9.147, 10.121], [5.81, 4.604, 9.497], [7.554, 10.392, 14.497], [3.558, 1.579, 7.69], [3.666, 2.724, 5.232], [0.94, 8.268, 15.128], [5.009, 9.816, 9.246], [4.397, 7.3, 12.043], [4.324, 0.111, 5.616], [2.386, 6.914, 5.837], [5.187, 4.408, 6.289], [7.48, 7.823, 7.723], [8.504, 7.409, 11.668], [4.714, 9.126, 6.161], [2.556, 3.998, 7.145], [2.1, 8.181, 11.771], [7.622, 8.823, 14.035], [8.024, 4.538, 11.448], [0.399, 9.795, 12.706], [6.7, 4.818, 6.666], [1.29, 4.928, 7.556], [7.836, 8.694, 12.404], [8.758, 9.788, 8.925], [6.252, 6.563, 23.464], [1.002, 9.317, 21.703], [4.445, 6.211, 19.238], [0.993, 6.59, 21.512], [2.51, 5.446, 19.882], [0.939, 7.099, 17.479], [2.335, 2.564, 19.539], [4.506, 9.319, 21.692], [4.504, 1.344, 21.507], [6.252, 1.313, 23.459], [6.159, 9.881, 17.165], [2.749, 6.565, 23.458], [9.754, 10.437, 22.001], [8.0, 2.6, 23.096], [2.548, 5.252, 15.438], [8.001, 7.849, 23.094], [1.083, 0.844, 19.414], [3.929, 6.286, 17.29], [3.265, 1.91, 12.881], [4.502, 2.602, 23.09], [4.5, 4.068, 21.701], [4.398, 2.251, 19.502], [3.143, 7.916, 19.368], [9.751, 9.002, 23.528], [10.261, 10.639, 14.965], [8.098, 2.138, 19.363], [6.249, 9.004, 23.516], [4.476, 9.472, 18.702], [4.501, 7.854, 23.085], [3.593, 7.636, 14.589], [6.249, 3.754, 23.525], [9.087, 10.751, 19.237], [0.997, 4.065, 21.701], [9.749, 6.56, 23.464], [8.008, 9.314, 21.703], [9.654, 7.209, 16.212], [9.747, 5.184, 21.994], [9.748, 3.752, 23.521], [4.328, 4.081, 18.499], [4.28, 1.039, 17.91], [8.083, 5.946, 19.195], [2.748, 5.185, 21.994], [3.191, 9.287, 16.998], [2.755, 9.004, 23.515], [4.164, 4.225, 16.51], [9.755, 1.312, 23.473], [9.688, 11.089, 16.841], [8.865, 7.968, 14.599], [2.749, 3.753, 23.521], [2.754, 10.437, 21.99], [8.007, 1.338, 21.516], [4.503, 6.589, 21.508], [0.747, 9.358, 19.203], [1.0, 2.601, 23.093], [2.756, 1.313, 23.458], [7.51, 2.373, 14.753], [0.981, 4.168, 17.42], [5.715, 2.823, 16.461], [1.004, 4.065, 19.271], [6.252, 5.186, 21.995], [7.998, 4.061, 21.701], [0.998, 7.851, 23.092], [8.765, 7.808, 19.222], [9.958, 5.39, 19.866], [7.999, 6.588, 21.512], [1.184, 7.542, 19.461], [10.183, 2.501, 19.484], [2.976, 10.6, 19.894], [0.997, 1.342, 21.512], [9.903, 5.333, 15.43], [6.258, 10.437, 21.99], [7.604, 9.284, 18.614], [8.125, 6.275, 17.159], [6.188, 10.333, 19.811], [5.166, 6.56, 14.255], [2.962, 0.746, 16.41], [6.384, 0.959, 15.905], [7.935, 1.499, 17.337], [7.909, 5.993, 12.189], [5.768, 7.897, 18.848], [4.546, 0.675, 14.93], [2.779, 2.696, 15.937], [2.249, 10.492, 14.46], [0.832, 3.16, 13.507], [1.129, 0.871, 17.371], [6.265, 8.116, 14.461], [2.044, 3.081, 11.788], [6.278, 2.617, 19.839], [0.986, 3.951, 15.44], [2.568, 7.339, 16.201], [9.273, 1.925, 13.62], [9.868, 2.574, 15.704], [4.063, 9.858, 12.614], [5.77, 5.218, 15.609], [8.992, 9.242, 16.983], [7.8, 4.079, 16.212]]}, "run_times": ["melt and quench of 2 cells with the learned potential PET-MAD, 64 runs (168 atoms): 2,030 to 7,468 s each on 4 vCPUs (AMD EPYC, Intel Xeon).", "r²SCAN relaxation, 128 runs (168 atoms): 374 to 7,427 s each on 16 vCPUs (AMD EPYC, Intel Xeon).", "HSE06 single point, 3 runs (168 atoms): 549 to 1,929 s each on 16 vCPUs (AMD EPYC, Intel Xeon)."]}